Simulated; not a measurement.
{"formula": "Gd2Cu(SeO3)4", "space_group": "P2_1/c", "property": "band gap", "method": {"name": "HSE06, without phonons or spin–orbit coupling", "program": "dft", "known_error": "In our tests on 44 magnetic insulators of 3d metals, HSE06 missed the measured gap, mostly an edge of absorption, by 0.7 eV on average, and was usually too wide."}, "notes": ["The least direct gap is taken within one spin.", "Excitations within a partly filled d shell can absorb light far below this gap.", "HSE06 with spin–orbit coupling isn't set up here for magnets.", "Coordinates of k are in the reciprocal axes of the conventional cell.", "The remaining notes are on the crystal's structure and ground state.", "r²SCAN can choose the wrong magnetic order, or give one to a crystal that really has none."], "caution": "The crystal's structure or ground state is in some doubt; see the notes after the results.", "values": {"band_gap_eV": 3.86, "gap_type": "between opposite spins", "valence_top_at": "zone-boundary point k = (0.5, 0, 0)", "conduction_bottom_at": "zone-boundary point k = (0.5, 0, 0)", "least_direct_gap_eV": 3.92, "least_direct_gap_at": "zone-boundary point k = (0.5, 0, 0)", "band_gap_with_spin_orbit_eV": null}, "structure": {"cell": {"a": 10.559, "b": 6.918, "c": 8.16, "beta": 110.34}, "sites": [["Gd", "4e", 0.4172, 0.1623, 0.264], ["Cu", "2a", 0, 0, 0], ["Se", "4e", 0.1372, 0.1651, 0.38], ["Se", "4e", 0.3123, 0.6766, 0.3642], ["O", "4e", 0.0562, 0.1186, 0.8256], ["O", "4e", 0.1542, 0.1126, 0.1816], ["O", "4e", 0.3023, 0.2241, 0.4728], ["O", "4e", 0.3435, 0.6136, 0.5733], ["O", "4e", 0.3913, 0.5078, 0.2796], ["O", "4e", 0.4384, 0.6512, 0.9096]], "relaxed_in": "r²SCAN", "starting_structure": "a measured one from the Crystallography Open Database"}, "ground_state": {"method": "r²SCAN", "program": "dft", "energy_above_hull_meV_per_atom": 0, "band_gap_eV": 1.67, "magnetic_order": "ferrimagnetic", "kind_of_order_is_decided_in_this_method": false}, "notes_on_the_results": {"notes": ["The valence top is in the minority spin, and the conduction bottom in the other.", "The remaining notes are on the crystal's structure and ground state.", "The magnetic order is undecided, since the lowest states are too close to rank with confidence."]}, "run_times": {"this_property": ["HSE06 single point with band energies (38 atoms, 18 k-points, bands at 6 k-points, spin-polarised): 63 s on 32 vCPUs (AMD EPYC)."]}}